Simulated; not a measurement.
{"formula": "Ba2YbTaO6", "space_group": "Fm-3m", "property": "magnetic ground state among collinear orders", "method": {"name": "r²SCAN", "program": "dft", "known_error": "On compounds of Ce, Yb and the actinides in our tests, it told rightly whether a magnet has a net moment or is an antiferromagnet in 29 of 41, and gave moments to 30 of 43 that have no magnetic order."}, "notes": ["The moments are spins alone, and a site's is that within a sphere whose radius is about 0.4 of its atom's shortest bond.", "The values with spin–orbit coupling rest on a further run, with no atom moved and the spins started along c. All the others leave it out.", "r²SCAN binds trivalent Yb too weakly, by about 0.6 eV for each Yb atom beyond its usual error, and divalent YbCl₂ by 0.4, in our tests against measurement. It also puts Yb's filled 4f levels too high, which narrows the gap of a compound of divalent Yb or closes it.", "Beside the open 4f shell of trivalent Ce, Eu or Yb, the gap in r²SCAN usually opens at the 4f levels, and was 4 to 8 times too narrow in our tests on five oxides.", "With spin–orbit coupling a gap in r²SCAN is usually too narrow, so it needn't be nearer the real one than the gap without."], "caution": "Some of these results are doubtful; see the notes after them.", "values": {"magnetic_order": "ferromagnetic", "kind_of_order_is_decided_in_this_method": false, "net_moment_μB_per_formula_unit": 1.0, "magnetisation_T": 0.079, "site_moments_μB": {"Yb": 0.94}, "with_spin_orbit": {"sizes_of_spin_moments_μB": {"Yb": 0.86}, "net_spin_moment_μB_per_formula_unit": 0.91}, "without_it_on_the_same_k_points": {"sizes_of_spin_moments_μB": {"Yb": 0.94}, "net_spin_moment_μB_per_formula_unit": 1.0}, "list_of_orders_from_another_structure_or_filling": [{"order": "parallel spins", "energy_meV_per_magnetic_atom": 0}, {"order": "spins opposed in half of the Yb–Yb pairs at 5.94 Å", "energy_meV_per_magnetic_atom": 0.2}, {"order": "spins opposed in 2/3 of the Yb–Yb pairs at 5.94 Å", "energy_meV_per_magnetic_atom": 0.6}]}, "structure": {"cell": {"a": 8.399}, "sites": [["Ba", "8c", 0.25, 0.25, 0.25], ["Yb", "4a", 0, 0, 0], ["Ta", "4b", 0.5, 0.5, 0.5], ["O", "24e", 0.2626, 0, 0]], "relaxed_in": "r²SCAN", "starting_structure": "a measured one from the Crystallography Open Database"}, "ground_state": {"method": "r²SCAN", "program": "dft", "energy_above_hull_meV_per_atom": 0}, "notes_on_the_results": {"notes": ["Opposed spins lay about as low or lower in the rougher runs, and that order may not have been relaxed in the structure by which parallel spins then gained, so the kind of order isn't decided.", "By their coarse meshes of k-points, the list's energies can be several meV off.", "The runs in the list of orders had another structure, spin state or filling of the orbitals than the ground state, so their energies don't measure the coupling of its spins.", "This is the lowest state found from 11 collinear starts. The list's distances and energies, per Yb, are from rougher runs with fewer k-points, on one structure close to the final one. With the two compared states relaxed and with the full k-points, the best other state lies 1.1 meV per Yb higher.", "Parallel spins gain 433 meV per Yb on leaving the crystal's symmetry, under which the electrons share a degenerate level's orbitals equally. That comes from filling some of those orbitals rather than others, together with the distortion, and mostly from the filling if the atoms hardly move.", "Spin–orbit coupling, which the search of orders leaves out, splits an f shell's levels by itself, so the real crystal may gain nothing by distorting.", "A distortion to a lower symmetry strains the crystal by up to 0.2%, which is averaged out in the structure that is given."]}}